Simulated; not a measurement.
{"subject": "ZnSe with Na on 3.12% of the Zn sites (6.9×10²⁰ cm⁻³)", "series": ["Dopants on 3.12% of the Zn sites of ZnSe (6.9×10²⁰ cm⁻³)", "Na on Zn in ZnSe"], "host": {"name": "ZnSe", "space_group": "F-43m", "conventional_vectors_ang": {"a": [5.667, 0.0, 0.0], "b": [0.0, 5.667, 0.0], "c": [0.0, 0.0, 5.667]}, "about": "Its lattice was relaxed beforehand in our DFT code, with r²SCAN.", "conduction_edge_at": "Γ", "valence_edge_at": "Γ"}, "cell": {"about": "One neutral dopant in a periodic cell with the undoped lattice, so the dopants form an ordered array, all of them substitutional, with no pairs, clusters or compensating defects. It doesn't show whether so much can be dissolved, or how much of it would be active in a real sample. In particular, one neutral dopant can't form a negative DX centre by taking another's electron.", "formula": "Zn31Se32Na", "nearest_dopants_apart_ang": 11.3, "vectors_ang": [[11.333, 0.0, 0.0], [0.0, 11.333, 0.0], [0.0, 0.0, 11.333]]}, "structure": {"method": "r²SCAN in VASP 6.6.1 (our patched build), on a k-mesh of 3×3×3, through Γ, with our own optimiser. PBEsol first relaxed 6 starts with no symmetry in a cell of 64 atoms: the dopant on its site, with its neighbours moved out or in, with a bond broken in either of two ways, and shaken. r²SCAN then relaxed the lowest few there, each with the symmetry that it nearly had, and the best once more with no symmetry and a bond stretched. A form with less symmetry is taken only if it's lower by about 0.03 eV. In r²SCAN, a dopant whose valence differs from the replaced atom's began with a moment, and unless one is given lost it, or was lower without it. A hybrid's own relaxation, which wasn't run, might trap a carrier that this leaves free.", "site": "Zn site, beside 4 Se", "point_group": "-43m", "keeps_the_site's_symmetry": true, "dopant's_move_ang": 0.0, "bonds_ang": ["Se 2.669", "Se 2.669", "Se 2.669", "Se 2.669"], "the_replaced_atom's_bonds_ang": ["Se 2.454", "Se 2.454", "Se 2.454", "Se 2.454"], "atoms_near_the_dopant_ang": ["Na 0.000 0.000 0.000", "Se -1.541 1.541 -1.541", "Se -1.541 -1.541 1.541", "Se 1.541 1.541 1.541", "Se 1.541 -1.541 -1.541", "Zn 0.019 2.856 2.856", "Zn -0.019 2.856 -2.855", "Zn -0.019 -2.855 2.856", "Zn 0.019 -2.855 -2.855", "Zn 2.856 0.019 2.856", "Zn 2.856 -0.019 -2.855", "Zn 2.856 2.856 0.019", "Zn 2.856 -2.855 -0.019", "Zn -2.855 -0.019 2.856", "Zn -2.855 0.019 -2.855", "Zn -2.855 2.856 -0.019", "Zn -2.855 -2.855 0.019"]}, "lattice_strain": {"method": "r²SCAN in VASP 6.6.1 (our patched build): the doped cell's stress, less the undoped cell's and corrected for the plane waves' cutoff and the forces left on its atoms, over the host's stiffness. This is the strain that would free the cell, to first order, averaged over the dopant's orientations. It includes the free carriers' own effect. The bands below are at the undoped lattice, and the gap's further change is the undoped host's under this strain, in r²SCAN.", "known_error": "Against measured lattices, for 17 dopants in Si, Ge, diamond, GaAs, GaSb and two oxides, the median error in the strain over the dopants' density was 0.25 Å³, or 9%, with every sign right, which passed our check. In those oxides, Nb's in SrTiO₃ was 1% too large, and Sn's in In₂O₃ 37% too small. It has no layered host.", "mean_linear_strain_percent": 0.289, "linear_strain_over_the_dopants'_density_ang3": 4.2, "gap's_further_change_eV": -0.037}, "bands": {"method": "Each method is a self-consistent run in VASP 6.6.1 (our patched build) on the structure above, with a Gaussian smearing of 0.08 eV and no spin–orbit coupling. Our own script unfolds its orbitals by projecting them on the host's Bloch states. A doped cell's band edge is where most of the weight of the host's edge state has gone, so the dopant's own states may lie in the gap beyond it. Where the dopant splits degenerate states, an edge or valley is the mean of those that fold onto one k-point of the cell. Changes are from the same cell with no dopant, and an edge's own shift is against the mean potential at the cores of the host's atoms beyond the dopant's neighbours. A share on an atom is that of the weight within all the atoms' spheres. Carriers count as free where over half of their orbital (or 35%, if that gives a whole number of them) lies on the host's few states nearest the edge, or nearly all on its nearest dozen, and the edge itself holds some. Two filled orbitals that share one such state evenly count as one. The plane waves reach 430 eV, with the PAW files Na_pv, Se_GW and Zn_GW. The undoped host's Fermi surface for that many carriers comes from fine k-meshes of its primitive cell, in the same method, at 0 K, and gives the rigid bands' values. The unfolded band's shift and slope at 4 pairs of k-points then give the values with the dopant, and those with the same carriers in a uniform background in its place. Those points lie away from the array's Bragg planes, on HSE06's surface for the nearest of 0.5, 1, 2 or 3 carriers in the cell. An ordered array also slows an orbital just by mixing in the host's states that it folds nearby, as a random alloy wouldn't. So the slope is divided by that which the same mixture of up to 14 of the nearest would have in the rigid bands. The Fermi level and the edges keep the array's repulsion between those states, except among nearly level ones, whose mean is taken. The optical mass is ne²/ε₀ωp², with ωp unscreened, so a measured plasma edge lies lower by about √ε∞. It has no enhancement by phonons. None of these functionals has the carriers' dynamical screening, which narrows a real doped crystal's gap, and only the hybrid has part of their exchange. The absorption edge is the lowest vertical transition that the carriers don't block, whether or not it's allowed, with no excitons or band tails. The band that holds no carriers is taken to shift as its edge does.", "known_error": "The masses missed our check against measured plasma energies: for 10 pairs of host and dopant, HSE06's median error was 32%, and the meta-GGAs' 19 to 34%. In HSE06, Mo in In₂O₃ got no mass, and counts as a miss. P in Ge was within 1%, Sn in In₂O₃ about 10% too light, C in GaAs 45% too heavy, and Nb in SrTiO₃ 65% too light. Two labs' masses for Al in ZnO themselves differ by a factor of 1.8. The rise of the absorption edge, or of the Fermi level over the valence edge, missed our check: for 10 donors in oxides and GaN, HSE06's was always above the measured one, by a median of 0.24 eV, or 82%, and the meta-GGAs' by 0.23 to 0.29 eV. It had the right order in 39 of the 41 pairs of one lab's samples that differ by over 0.05 eV. The gap's narrowing by carriers missed our check: for Si in β-Ga₂O₃ and Zn in GaAs, HSE06 gave only about 12% of that inferred from measurements, and the meta-GGAs about 5%. In our tests on F in ZnO and Al in Si, a cutoff of 620 eV with finer grids moved the meta-GGAs' change of gap, Fermi level and mass by at most 1%. For Al in 54 atoms of Si, a finer k-mesh moved HSE06's by 3%, 1% and under 1%. The array's shape matters. For 147 dopants in two shapes of cell, scaled to one concentration, r²SCAN's change of gap differed by a median of 0.012 eV (28% of it), and for one in ten by over 0.04 eV, or more than its own size. Between two shapes of cell, for 120 donors and acceptors in r²SCAN, the dopant's effect on the Fermi level differed by a median of 0.006 eV (2% of its depth), and for one in ten by over 0.04 eV (9%). Its effect on the mass differed by under 4% of the mass for nine in ten. ", "HSE06, a screened hybrid": {"k_mesh": "2×2×2, shifted off Γ", "spin": "It was run without spin.", "outcome": "Each dopant gives 1 free hole to the host's valence band, or 6.9×10²⁰ cm⁻³.", "undoped_gap_eV": 2.381, "gap_change_eV": 0.01, "conduction_edge": {"shift_eV": 0.104, "weight_kept_percent": 96, "on_the_dopant_percent": 0.2}, "valence_edge": {"shift_eV": 0.094, "weight_kept_percent": 93, "on_the_dopant_percent": 0.1}, "free_holes": {"with_the_dopant": {"fermi_level_below_the_valence_edge_eV": 0.131, "fermi_level_below_the_conduction_edge_eV": 2.522, "absorption_edge's_rise_eV": 0.264, "optical_mass_in_electron_masses": 0.73, "unscreened_plasma_energy_eV": 1.14}, "undoped_in_a_uniform_background": {"gap_change_eV": -0.003, "fermi_level_below_the_valence_edge_eV": 0.151, "absorption_edge's_rise_eV": 0.271, "optical_mass_in_electron_masses": 0.659, "unscreened_plasma_energy_eV": 1.2}, "undoped_with_rigid_bands": {"fermi_level_below_the_valence_edge_eV": 0.147, "absorption_edge's_rise_eV": 0.271, "optical_mass_in_electron_masses": 0.663, "unscreened_plasma_energy_eV": 1.2, "states_at_the_fermi_level_per_eV_cm3": 7.1e+21}}, "band_at_the_fermi_surface": {"slope_over_the_undoped_band's": 0.91, "at_each_pair_of_k_points": [0.93, 0.91, 0.9, 0.9], "with_only_the_seven_nearest_put_down_to_the_array": 0.87, "with_the_array's_own_slowing": 0.83, "weight_kept_percent": 84, "on_the_dopant_percent": 0.3, "on_the_replaced_atom_when_undoped_percent": 0.6}}, "r²SCAN, a meta-GGA": {"k_mesh": "6×6×6, shifted off Γ", "spin": "It was started with a moment, and lost it.", "outcome": "Each dopant gives 1 free hole to the host's valence band, or 6.9×10²⁰ cm⁻³.", "undoped_gap_eV": 1.851, "gap_change_eV": 0.031, "conduction_edge": {"shift_eV": 0.105, "weight_kept_percent": 96, "on_the_dopant_percent": 0.1}, "valence_edge": {"shift_eV": 0.074, "weight_kept_percent": 93, "on_the_dopant_percent": 0.1}, "free_holes": {"with_the_dopant": {"fermi_level_below_the_valence_edge_eV": 0.124, "fermi_level_below_the_conduction_edge_eV": 2.005, "absorption_edge's_rise_eV": 0.277, "optical_mass_in_electron_masses": 0.769, "unscreened_plasma_energy_eV": 1.11}, "undoped_in_a_uniform_background": {"gap_change_eV": 0.019, "fermi_level_below_the_valence_edge_eV": 0.143, "absorption_edge's_rise_eV": 0.284, "optical_mass_in_electron_masses": 0.69, "unscreened_plasma_energy_eV": 1.17}, "undoped_with_rigid_bands": {"fermi_level_below_the_valence_edge_eV": 0.143, "absorption_edge's_rise_eV": 0.265, "optical_mass_in_electron_masses": 0.686, "unscreened_plasma_energy_eV": 1.18, "states_at_the_fermi_level_per_eV_cm3": 7.3e+21}, "rigid_bands'_change_with_spin_orbit_coupling": {"fermi_level's_depth_eV": 0.086, "optical_mass_percent": 22}}, "band_at_the_fermi_surface": {"slope_over_the_undoped_band's": 0.89, "at_each_pair_of_k_points": [0.91, 0.89, 0.89, 0.89], "with_only_the_seven_nearest_put_down_to_the_array": 0.86, "with_the_array's_own_slowing": 0.82, "weight_kept_percent": 84, "on_the_dopant_percent": 0.3, "on_the_replaced_atom_when_undoped_percent": 0.7}}, "TASK, a meta-GGA made for band gaps": {"k_mesh": "6×6×6, shifted off Γ", "spin": "It was started with a moment, and lost it.", "outcome": "Each dopant gives 1 free hole to the host's valence band, or 6.9×10²⁰ cm⁻³.", "undoped_gap_eV": 2.813, "gap_change_eV": 0.028, "conduction_edge": {"shift_eV": 0.097, "weight_kept_percent": 95, "on_the_dopant_percent": 0.1}, "valence_edge": {"shift_eV": 0.069, "weight_kept_percent": 93, "on_the_dopant_percent": 0.1}, "free_holes": {"with_the_dopant": {"fermi_level_below_the_valence_edge_eV": 0.125, "fermi_level_below_the_conduction_edge_eV": 2.966, "absorption_edge's_rise_eV": 0.269, "optical_mass_in_electron_masses": 0.777, "unscreened_plasma_energy_eV": 1.1}, "undoped_in_a_uniform_background": {"gap_change_eV": 0.019, "fermi_level_below_the_valence_edge_eV": 0.145, "absorption_edge's_rise_eV": 0.28, "optical_mass_in_electron_masses": 0.689, "unscreened_plasma_energy_eV": 1.17}, "undoped_with_rigid_bands": {"fermi_level_below_the_valence_edge_eV": 0.145, "absorption_edge's_rise_eV": 0.262, "optical_mass_in_electron_masses": 0.686, "unscreened_plasma_energy_eV": 1.18, "states_at_the_fermi_level_per_eV_cm3": 7.2e+21}}, "band_at_the_fermi_surface": {"slope_over_the_undoped_band's": 0.88, "at_each_pair_of_k_points": [0.9, 0.88, 0.88, 0.88], "with_only_the_seven_nearest_put_down_to_the_array": 0.85, "with_the_array's_own_slowing": 0.81, "weight_kept_percent": 84, "on_the_dopant_percent": 0.2, "on_the_replaced_atom_when_undoped_percent": 0.7}}, "LAK, a meta-GGA made for gaps and bonding": {"k_mesh": "6×6×6, shifted off Γ", "spin": "It was started with a moment, and lost it.", "outcome": "Each dopant gives 1 free hole to the host's valence band, or 6.9×10²⁰ cm⁻³.", "undoped_gap_eV": 2.323, "gap_change_eV": 0.023, "conduction_edge": {"shift_eV": 0.099, "weight_kept_percent": 96, "on_the_dopant_percent": 0.1}, "valence_edge": {"shift_eV": 0.076, "weight_kept_percent": 93, "on_the_dopant_percent": 0.1}, "free_holes": {"with_the_dopant": {"fermi_level_below_the_valence_edge_eV": 0.122, "fermi_level_below_the_conduction_edge_eV": 2.468, "absorption_edge's_rise_eV": 0.262, "optical_mass_in_electron_masses": 0.791, "unscreened_plasma_energy_eV": 1.09}, "undoped_in_a_uniform_background": {"gap_change_eV": 0.013, "fermi_level_below_the_valence_edge_eV": 0.14, "absorption_edge's_rise_eV": 0.27, "optical_mass_in_electron_masses": 0.713, "unscreened_plasma_energy_eV": 1.15}, "undoped_with_rigid_bands": {"fermi_level_below_the_valence_edge_eV": 0.141, "absorption_edge's_rise_eV": 0.258, "optical_mass_in_electron_masses": 0.709, "unscreened_plasma_energy_eV": 1.16, "states_at_the_fermi_level_per_eV_cm3": 7.4e+21}}, "band_at_the_fermi_surface": {"slope_over_the_undoped_band's": 0.9, "at_each_pair_of_k_points": [0.91, 0.9, 0.89, 0.89], "with_only_the_seven_nearest_put_down_to_the_array": 0.86, "with_the_array's_own_slowing": 0.82, "weight_kept_percent": 85, "on_the_dopant_percent": 0.2, "on_the_replaced_atom_when_undoped_percent": 0.7}}, "agreement": "The methods agree on the number of free carriers. At the undoped lattice the gap widens in HSE06, r²SCAN, TASK and LAK. Against the rigid bands', the optical mass rises in HSE06, r²SCAN, TASK and LAK."}, "run_times": ["PBEsol relaxation of a doped cell in VASP, 6 runs (64 atoms): 433 to 961 s each on 8 vCPUs (AMD EPYC, Intel Xeon).", "r²SCAN relaxation of a doped cell in VASP, 3 runs (64 atoms): 467 to 5,706 s each on 32 vCPUs (AMD EPYC).", "r²SCAN bands of the doped cell in VASP, 2 runs (64 atoms): 1,020 to 1,823 s each on 32 vCPUs (AMD EPYC).", "r²SCAN stress of the doped cell in VASP (64 atoms): 2,333 s on 32 vCPUs (Intel Xeon).", "r²SCAN stress of the undoped cell in VASP (64 atoms): 1,134 s on 32 vCPUs (AMD EPYC).", "r²SCAN bands of the undoped cell in VASP (64 atoms): 1,264 s on 32 vCPUs (Intel Xeon).", "r²SCAN bands of the undoped cell with carriers in a uniform background in VASP (64 atoms): 1,247 s on 32 vCPUs (AMD EPYC).", "TASK bands of the doped cell in VASP (64 atoms): 3,988 s on 32 vCPUs (AMD EPYC).", "TASK bands of the undoped cell in VASP (64 atoms): 1,152 s on 32 vCPUs (Intel Xeon).", "TASK bands of the undoped cell with carriers in a uniform background in VASP (64 atoms): 2,470 s on 32 vCPUs (AMD EPYC).", "LAK bands of the doped cell in VASP (64 atoms): 1,416 s on 32 vCPUs (AMD EPYC).", "LAK bands of the undoped cell in VASP (64 atoms): 1,129 s on 32 vCPUs (AMD EPYC).", "LAK bands of the undoped cell with carriers in a uniform background in VASP (64 atoms): 803 s on 32 vCPUs (Intel Xeon).", "HSE06 bands of the doped cell in VASP (64 atoms): 5,358 s on 32 vCPUs (AMD EPYC).", "HSE06 bands of the undoped cell in VASP (64 atoms): 6,541 s on 32 vCPUs (AMD EPYC).", "HSE06 bands of the undoped cell with carriers in a uniform background in VASP (64 atoms): 5,053 s on 32 vCPUs (Intel Xeon)."]}